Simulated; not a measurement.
{"formula": "KAgCO3", "space_group": "Ibca", "property": "electric field gradients and quadrupole couplings", "method": {"name": "r²SCAN", "program": "dft", "known_error": "In our tests on 74 crystals, 83 quadrupole couplings of various elements lay typically 10% from the measured ones, and within 25% four times in five, though small ones can be far off."}, "notes": ["The gradients are for atoms at rest. Vzz is the tensor's principal value of largest size. A coupling is the size of eQVzz/h, for the isotope's tabulated quadrupole moment Q (Stone, IAEA, INDC(NDS)-0833, 2021). A site's number counts its element's sites in the structure's order.", "The remaining notes are on the crystal's structure and ground state.", "r²SCAN puts Cu's and Ag's filled d levels too high, so such a compound's gap is typically 0.8 to 1.5 eV too narrow, and can close."], "caution": "Some of these results are doubtful; see the notes after them.", "structure": {"cell": {"a": 5.685, "b": 5.882, "c": 20.581}, "sites": [["K", "8e", 0, 0.25, 0.1808], ["Ag", "8d", 0.25, 0.3648, 0], ["C", "8e", 0, 0.25, 0.3727], ["O", "8e", 0, 0.25, 0.3108], ["O", "16f", 0.1432, 0.115, 0.4028]], "relaxed_in": "r²SCAN", "starting_structure": "a calculated one from the Materials Project"}, "values": {"sites": {"K": {"Vzz_1e21_V_per_m2": 0.95, "asymmetry": 0.41, "Vzz_axis": "towards a neighbouring O", "isotope": "39K", "quadrupole_coupling_size_MHz": 1.39, "highest_NQR_line_MHz": 0.713}, "Ag": {"Vzz_1e21_V_per_m2": -18.0, "asymmetry": 0.0}, "C": {"Vzz_1e21_V_per_m2": 2.77, "asymmetry": 0.31}, "O1": {"Vzz_1e21_V_per_m2": -12.6, "asymmetry": 0.88, "isotope": "17O", "quadrupole_coupling_size_MHz": 7.83, "highest_NQR_line_MHz": 2.11}, "O2": {"Vzz_1e21_V_per_m2": 12.6, "asymmetry": 0.48, "isotope": "17O", "quadrupole_coupling_size_MHz": 7.83, "highest_NQR_line_MHz": 2.26}}}, "ground_state": {"method": "r²SCAN", "program": "dft", "energy_above_hull_meV_per_atom": 0, "magnetic_order": "none"}, "notes_on_the_results": {"notes": ["Where the asymmetry is near 1, Vzz's sign and axis say little.", "The remaining notes are on the crystal's structure and ground state.", "The crystal's relaxation moved far from the starting structure."]}, "run_times": {"this_property": ["r²SCAN single point with electric field gradients (24 atoms, 147 k-points): 8 s on 16 vCPUs (AMD EPYC)."]}}